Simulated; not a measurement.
{"step": "Al(CH3CH(CH2)CH3)2(EtCp)* → Al(CH3CH(CH2)CH3)(EtCp)* + CH3CH(CH2)CH3*", "abbreviations": {"CH3CH(CH2)CH3": "isobutyl, C4H9", "EtCp": "ethylcyclopentadienyl, C7H9"}, "face": "IrAl(110)", "about": "Part of a network of reactions for the thermal atomic layer deposition of IrAl on itself. The slab was cut from the crystal at rev-vdW-DF2's lattice (a = 3.006 Å), and is 6.5 Å thick, with its lowest 50% of atoms held and Al and Ir outermost. In rev-vdW-DF2 it had the lowest surface energy, by only 1 to 3%, of 8 endings of 5 low-index faces that aren't polar, each in its smallest cell, at chemical potentials midway between those of the film's equilibria with its two neighbouring solids. In rev-vdW-DF2's tests of this slab with Cl, CO and an adatom, a finer k-mesh than the energies' moved an energy of adsorption by up to 0.04 eV (2.2%), a wider cell (where the site was the same) by 0.02 eV (1.0%), and more held layers by 0.08 eV (4.1%), where the percentages are of those energies' mean size.", "method": "Plane-wave PAW DFT in our DFT code. rev-vdW-DF2 made the structures and vibrations, from starts that learned potentials proposed, and r²SCAN+rVV10, optB88-vdW and RPBE are single points on those structures. optB88-vdW is close kin to rev-vdW-DF2, so their agreement shows little, and RPBE has no dispersion, so it binds large fragments too weakly. A star marks what is adsorbed. Each fragment is alone in its cell on a clean face, where a film that grows is crowded and rough. Energies are electronic, with no zero-point energy unless they say so. The slab is Al56Ir56, with its lowest 56 atoms held, in a cell of 1.79 nm² by 27.5 Å, with a dipole correction. Its k-mesh is 2×2 shifted for structures and 2×2 shifted for energies, which are extrapolated from a Gaussian smearing of 0.2 eV. Each energy had a search for lower electronic states. rev-vdW-DF2's also tested for a magnet, and the other methods have spin only where it found one. Wavenumbers are with the slab held still, so by the reduced mass the stretch of a bond to one of its atoms is too low, by up to about half where that atom is much the lighter. Reactants and products are each at their lowest found, and apart, from runs that aren't among those timed here. Free molecules and solids were relaxed in rev-vdW-DF2 too, in cells and meshes of their own, and each method has one cutoff for them and the slab. Atoms count as bonded within 1.22 times the sum of their covalent radii plus 0.1 Å, and hollows of different stacking aren't told apart.", "search": "The learned potential PET-MAD began 18 scans and 40 guesses with the bonds half made, and refined the lowest, which it also tried at 24 other places. Another learned potential climbed from 32 copies of the lowest tops. DFT tried 1 of the lowest paths, and a lower one may exist. Moves between sites and conformers are taken to be faster than the step. One calculator jumped between all these structures, which is the likely cause of any warning on its trajectory's energy.", "known_errors": ["Against 15 barriers of small molecules on Ru, Rh, Ir and NiAl, derived from measurements (three are those of functionals that match molecular beams, one of them RPBE), the mean absolute error was 0.41 eV (46% of the mean size) in rev-vdW-DF2, 0.50 (55%) in r²SCAN+rVV10, 0.35 (39%) in optB88-vdW and 0.16 (18%) in RPBE. On average rev-vdW-DF2 put the 7 from the gas 0.56 eV (77%) too low, the 5 splittings on the surface 0.29 eV (31%) too low and the 3 recombinations 0.28 eV (22%) too high. In rev-vdW-DF2, 29 differences between them of over 0.2 eV (0.87 on average) were 58% off, and 86% had the right sign. So rev-vdW-DF2 missed our pass mark (0.2 eV and 25%, with differences under 50% off and 85% right in sign). RPBE met it. Trends between faces are barely tested. No measured case had a halogen, a precursor or a large ligand, or was on Mo or a silicide.", "In all 26 whole reactions that were checked against tabulated enthalpies (of metal halides, carbonyls and RuO₄), all four methods put the way from the gaseous precursor to the film too far uphill, by a mean 1.6 to 1.9 eV a molecule (47% to 57% of the mean size). Their spread doesn't show this error, and how it's shared among the steps is unknown.", "A random 162 steps were searched again on PET-MAD alone, about three times as hard and from another seed. In rev-vdW-DF2 its top was over 0.1 eV lower (about 14% of a typical barrier) in 24, and that much higher in 11. Only 10 of the lower ones were converged saddles that lead to the products, and those were at most 0.5 eV lower.", "As a test of the program alone, VASP made r²SCAN+rVV10 single points on the same structures for 1099 steps of smaller fragments without spin. Its barriers differed from our DFT code's by a mean 0.004 eV (0.6% of their mean size), and by at most 0.03."], "outcome": "On the lowest proposed path DFT couldn't converge this step's saddle, so the barrier is only an estimate, which may be too high or too low. The top is no stationary point: DFT relaxed it with its reacting coordinates held where PET-MAD's path was highest, and with springs on any other bond within the adsorbate that was about to part. ", "reaction_energy_eV": {"rev-vdW-DF2": -0.43, "r²SCAN+rVV10": -0.41, "optB88-vdW": -0.42, "RPBE": -0.74, "range": "0.33 eV, 66% of their mean size (0.02 eV without RPBE)", "signs": "agree"}, "in_rev-vdW-DF2": {"apart": {"Al(CH3CH(CH2)CH3)2(EtCp)*": "Al to 1 Al and 2 Ir; C to 1 Ir (×5); C to 1 Al", "Al(CH3CH(CH2)CH3)(EtCp)*": "Al to 2 Al and 2 Ir; C to 1 Ir (×4); C to 1 Al", "CH3CH(CH2)CH3*": "C to 1 Ir"}, "at_the_top": {"bonds_to_the_slab_Å": {"Al1–Ir(s)": [2.44, 2.72], "Al1–Al(s)": [2.56], "C15–Al(s)": [2.31], "C35–Ir(s)": [2.26], "C36–Al(s)": [2.32], "C38–Ir(s)": [2.21], "C40–Ir(s)": [2.22], "C42–Ir(s)": [2.22]}, "own_bonds_Å": {"Al1–C2": 1.98, "C2–C5": 1.54, "C5–C7": 1.53, "C5–C11": 1.53, "C15–C18": 1.56, "C18–C20": 1.52, "C18–C24": 1.53, "C28–C32": 1.52, "C32–C35": 1.52, "Al1–C36": 2.2, "C35–C36": 1.53, "C36–C38": 1.52, "C38–C40": 1.45, "C35–C42": 1.45, "C40–C42": 1.5}, "bader_charge_e": -0.13, "bader_charges_e": {"Al1": 2.05, "C2": -0.67, "C5": 0.09, "C7": 0.03, "C11": 0.02, "C15": -0.4, "C18": 0.07, "C20": 0.03, "C24": 0.02, "C28": 0.01, "C32": 0.05, "C35": -0.09, "C36": -0.7, "C38": -0.13, "C40": -0.16, "C42": -0.16}, "work_function_eV": {"clean": 5.18, "with_it": 4.27}, "d_band_centre_of_the_bonded_atoms_when_clean_eV": -1.7, "largest_move_of_a_slab_atom_Å": 0.2}}, "notes": ["Whatever has over nine atoms other than H is in a wider cell than the rest. Each energy is taken against its own cell's clean slab.", "No barrier was sought between the gas and its adsorbed state."], "doubts": ["Some of these results are doubtful; see the notes after them."], "notes_on_the_results": {"doubts": ["Al(CH3CH(CH2)CH3)2(EtCp)* has a ring that lies on the slab, and holds its Al by only one carbon, so it's well on the way to splitting.", "Al(CH3CH(CH2)CH3)(EtCp)* has a ring that lies on the slab, and holds its Al by only one carbon, so it's well on the way to splitting."]}, "run_times": ["a search for a fragment's poses with the learned potential PET-MAD (155 atoms): 2,405 s on 16 vCPUs (AMD EPYC).", "a search for a step's saddles with the learned potential PET-MAD (155 atoms): 3,659 s on 16 vCPUs (Intel Xeon).", "rev-vdW-DF2 search for a saddle and its ends in our DFT code, with the learned potential PET-MAD choosing the steps (155 atoms): 13,862 s on 16 vCPUs (Intel Xeon).", "rev-vdW-DF2 relaxation of a slab in our DFT code (112 atoms): 81 s on 16 vCPUs (AMD EPYC).", "rev-vdW-DF2 single point on a slab in our DFT code, with a search for lower electronic states, 3 runs (112 to 155 atoms): 55 to 534 s each on 16 vCPUs (AMD EPYC).", "r²SCAN+rVV10 single point on a slab in our DFT code, with a search for lower electronic states, 2 runs (112 to 155 atoms): 202 to 251 s each on 16 vCPUs (AMD EPYC).", "optB88-vdW single point on a slab in our DFT code, with a search for lower electronic states, 2 runs (112 to 155 atoms): 88 to 236 s each on 16 vCPUs (AMD EPYC, Intel Xeon).", "RPBE single point on a slab in our DFT code, with a search for lower electronic states, 2 runs (112 to 155 atoms): 45 to 48 s each on 16 vCPUs (AMD EPYC).", "searches for saddles and their ends with a learned potential, and not DFT (155 atoms): 42 s on one shared H100.", "rev-vdW-DF2 force constants of an adsorbate by finite differences in our DFT code, 8 runs (155 atoms): 881 to 2,867 s each on 16 vCPUs (AMD EPYC, Intel Xeon)."]}